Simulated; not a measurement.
{"stack_from_the_bottom_up": "Mo(110) | Ir2Si-terminated IrSi(101)", "subject": "The electrical resistance and the adhesion of a clean, sharp join of two conductors, as at the floor of a via in a chip's wiring.", "series": ["Sharp joins with Mo(110) (what changes is the other conductor, and with it the match of the lattices)", "Sharp joins with Ir2Si-terminated IrSi(101) (what changes is the other conductor, and with it the match of the lattices)"], "method": {"structure": "Plane-wave PAW r²SCAN in our DFT code, at 0 K, with a smooth cutoff centred on 570 eV and no spin–orbit coupling. The slab has 171 atoms and 107 Å², with vacuum beyond it and a dipole correction. Its crystals share one plane lattice, at which each bulk was relaxed along the normal. Each lead's outer planes keep that bulk's spacing, and the upper ones move as one block. The rest was relaxed with 8 k-points in the plane and 0.2 eV of Gaussian smearing, without spin.", "search": "The learned potentials PET-MAD-XS and PET-MAD proposed forms, in 810 relaxations and short anneals. Those varied each crystal's translation and twin, and the number of each lead's atoms at its face (by whole formula units), which come from or go to its bulk. The first, independent searches ended 0.00 and 0.02 J/m² over PET-MAD's lowest, and others went on from their forms, so a lower one may well exist. r²SCAN relaxed 7 forms, and the lowest that kept both leads' crystals whole is given. The faces, their terminations and orientation, and the repeat were chosen, and not searched. The interfaces were kept sharp, so mixing and reaction weren't tried.", "resistance": "Landauer transmission at zero bias between two semi-infinite perfect crystals, from plane-wave PAW DFT in our DFT code, in r²SCAN, PBEsol, LAK (the meta-GGA of Lebeda, Aschebrock and Kümmel) and PBEsol+SOC (with spin–orbit coupling), all on one structure. The junction's potential comes from a slab of 326 atoms, with about 15 Å or more of each crystal, k-points that span 38 Å or more, a Gaussian smearing of 0.1 eV and no search for lower electronic states. Each crystal's potential comes from a bulk run of its own. The plane waves fade out smoothly around 570 eV in r²SCAN, 330 eV in PBEsol, 570 eV in LAK and 330 eV in PBEsol+SOC. The conductance per area, G, is averaged over the electrons' energies at 300 K, with the atoms at rest, and is summed over 50 inequivalent k-points in r²SCAN, on a fixed mesh of 12×8. With G₁ and G₂ the perfect crystals' ballistic conductances, the specific resistance is 1/G − (1/G₁ + 1/G₂)/2, a formula that takes the arriving electrons' directions to be randomised. 1 fΩ m² is 10⁻¹⁵ Ω m².", "adhesion": "The work of adhesion parts two materials. A bare lead is left with a perfect, pure face, for which any atoms come from or go to its bulk. Each half keeps the stack's plane lattice, and was shaken and relaxed by r²SCAN, with no search for reconstructions. The energies are single points with 18 k-points and 0.15 eV of smearing, extrapolated to none, each with a search for lower electronic states, which tries other magnetic orders in r²SCAN only. PBEsol and RPBE use r²SCAN's structures, scaled evenly to their own mean volume of the two leads."}, "checks_and_errors": {"resistance": "This method missed its lab check. On sharp joins of 27 pairs of elemental metals, the main method differed from the resistances measured in cold, mostly sputtered multilayers by a factor of 1.8 on average, with 16 too high, and several off by over threefold. A magnet counted by a quarter of the sum of its two spins' resistances. Without the 4 pairs that mix most in those samples the mean factor was 1.6. Where two pairs' measurements differ by over 75%, it ordered them rightly 83% of the time. Through a layer of h-BN it was many orders of magnitude under the one measurement, whose transferred sheet may not have been in clean contact. We found no usable measurement for a conducting liner, a residue or a compound's join. As a second code, SIESTA with TBtrans repeated 88 of our smaller junctions in PBEsol, on the same structures and by the same formula. Of those, 53 had a liner or residue, and 81 were drawn at random. It gave no result on 2 more. It hadn't finished 2 more. Our DFT code's whole resistance differed from SIESTA's by a median 1.9%, and by at most 17%.", "adhesion": "Works of adhesion missed our lab check, on 12 similar pairs, nearly all with Cu. Clean cells at 0 K differed from the measurements, most of which were made hot, by 99% of their size on average (10 too high).", "our_tests_of_these_stacks": "In 12 stacks, longer leads with refined k-points moved the resistance by under 4%, but by 9% through graphene. In eight, denser k-points moved the work by under 1%. Relaxing 4 Å more of each lead moved the work by up to 3%, and the resistance by up to 4% in six joins and by 5, 9 and 21% through three crystalline films. In 12 joins drawn at random, a search of twice the effort from another seed found a form over 0.01 J/m² lower once, by 0.02 J/m². Another orientation can change both values far more. ", "limits": "A real join is often rough, mixed or contaminated. A small repeat has no widely spaced misfit dislocations, and fixes the crystals' orientation and strain."}, "layers_in_r²SCAN": {"lower Mo": {"crystal": "bcc", "surface_cells": 15, "principal_strains_in_the_plane_percent": [2.7, -1.0], "strain_along_the_normal_percent": -0.9}, "upper IrSi": {"crystal": "MnP type", "axes_of_its_indices_A": [5.5, 3.3, 6.3], "surface_cells": 4, "principal_strains_in_the_plane_percent": [0.9, -2.6], "strain_along_the_normal_percent": 0.8, "least_angle_between_its_closest_rows_and_those_of_the_crystal_below_deg": 0}, "atoms_added_to_the_lower_and_the_upper_lead's_perfect_face": [0, 0]}, "resistance": {"by_method": {"r²SCAN": {"specific_resistance_fOhm_m2": 4.48, "conductance_per_fOhm_m2": 0.1419, "perfect_crystal's_ballistic_conductance_per_fOhm_m2": {"lower Mo": 1.16, "upper IrSi": 0.234}, "percent_of_channels_reflected": {"lower Mo": 87.7, "upper IrSi": 39.4}, "percent_that_must_reflect_for_want_of_a_channel_at_the_same_wavevector_of_this_cell": {"lower Mo": 80.0, "upper IrSi": 1.0}, "change_in_the_resistance_on_every_other_k_point_percent": -1.8}, "PBEsol": {"specific_resistance_fOhm_m2": 4.3, "conductance_per_fOhm_m2": 0.1476, "perfect_crystal's_ballistic_conductance_per_fOhm_m2": {"lower Mo": 1.2, "upper IrSi": 0.243}, "percent_of_channels_reflected": {"lower Mo": 87.7, "upper IrSi": 39.4}, "percent_that_must_reflect_for_want_of_a_channel_at_the_same_wavevector_of_this_cell": {"lower Mo": 80.0, "upper IrSi": 0.0}, "change_in_the_resistance_on_every_other_k_point_percent": 0.2}, "LAK": {"specific_resistance_fOhm_m2": 4.75, "conductance_per_fOhm_m2": 0.1348, "perfect_crystal's_ballistic_conductance_per_fOhm_m2": {"lower Mo": 1.1, "upper IrSi": 0.225}, "percent_of_channels_reflected": {"lower Mo": 87.8, "upper IrSi": 40.2}, "percent_that_must_reflect_for_want_of_a_channel_at_the_same_wavevector_of_this_cell": {"lower Mo": 80.0, "upper IrSi": 0.0}, "change_in_the_resistance_on_every_other_k_point_percent": -3.0}, "PBEsol+SOC": {"specific_resistance_fOhm_m2": 4.16, "conductance_per_fOhm_m2": 0.1493, "perfect_crystal's_ballistic_conductance_per_fOhm_m2": {"lower Mo": 1.18, "upper IrSi": 0.237}, "percent_of_channels_reflected": {"lower Mo": 87.4, "upper IrSi": 37.0}, "percent_that_must_reflect_for_want_of_a_channel_at_the_same_wavevector_of_this_cell": {"lower Mo": 80.0, "upper IrSi": 0.0}, "change_in_the_resistance_on_every_other_k_point_percent": 1.8}}, "range_across_methods_as_percent_of_their_mean": 13.1, "what_it_adds_to_a_via_of_10_by_10_nm_in_r²SCAN_ohm": 44.8, "specific_resistance_if_the_join_scattered_every_electron_at_random_from_r²SCAN's_leads_fOhm_m2": 2.57}, "adhesion": {"lower Mo | upper IrSi": {"work_of_adhesion_J_m2": {"r²SCAN": 4.08, "PBEsol": 4.38, "RPBE": 3.41}, "work_functions_of_the_parted_faces_in_r²SCAN_eV": {"lower half": 4.46, "upper half": 4.65}}}, "other_low_forms": [{"r²SCAN_energy_over_the_given_form_J_m2": 0.004, "r²SCAN_specific_resistance_fOhm_m2": 4.18, "doubts": ["Some of these results are doubtful; see the notes after them."], "notes_on_the_results": {"doubts": ["In r²SCAN: a crystal's potential in the slab strays from its bulk's by over 0.15 eV somewhere, so the slab may be too short."]}}], "with_copper_for_comparison": {"Cu(111) | Mo(110)": {"specific_resistance_fOhm_m2": {"r²SCAN": 1.46, "PBEsol": 1.39, "LAK": 1.53}, "work_of_adhesion_J_m2": {"r²SCAN": 3.58, "PBEsol": 3.82, "RPBE": 2.85}}, "Cu(111) | Ir2Si-terminated IrSi(101)": {"specific_resistance_fOhm_m2": {"r²SCAN": 3.62, "PBEsol": 3.4, "LAK": 3.9, "PBEsol+SOC": 3.35}, "work_of_adhesion_J_m2": {"r²SCAN": 2.92, "PBEsol": 3.12, "RPBE": 2.15}}}, "bonds_and_charges_in_r²SCAN": {"lower Mo | upper IrSi": {"spacing_of_the_two_first_layers_A": 2.17, "their_ranges_of_heights_A": [0.32, 0.34], "pairs_of_the_two_materials": {"Mo-Si": {"shortest_A": 2.56, "within_3.07_A": {"per_nm2": 12.1, "mean_A": 2.8}}, "Mo-Ir": {"shortest_A": 2.54, "within_3.43_A": {"per_nm2": 28.0, "mean_A": 2.87}}}, "atoms_at_the_interface": {"lower Mo": {"Mo": {"atoms": 15, "mean_bader_charge_e": 0.26, "mean_hirshfeld_moment_muB": 0.0}}, "upper IrSi": {"Ir": {"atoms": 8, "mean_bader_charge_e": -1.54, "mean_hirshfeld_moment_muB": 0.0}, "Si": {"atoms": 4, "mean_bader_charge_e": 0.74, "mean_hirshfeld_moment_muB": 0.0}}}}, "the leads' deeper relaxed planes": {"lower Mo": {"Mo": {"atoms": 30, "mean_bader_charge_e": 0.02, "mean_hirshfeld_moment_muB": 0.0}}, "upper IrSi": {"Si": {"atoms": 16, "mean_bader_charge_e": 1.37, "mean_hirshfeld_moment_muB": 0.0}, "Ir": {"atoms": 16, "mean_bader_charge_e": -1.34, "mean_hirshfeld_moment_muB": 0.0}}}, "net_bader_charge_e_per_nm2": {"lower Mo": 4.0, "upper IrSi": -4.0}}, "notes": ["In r²SCAN, PBEsol, LAK and PBEsol+SOC: a crystal's potential in the slab strays from its bulk's by over 0.15 eV somewhere, so the slab may be too short."], "structure": {"about": "The relaxed slab. Its first 30 atoms and its next 48 are perfect crystal, which the lower and the upper lead continue.", "cell_A": [[8.2769, 0.0, 0.0], [0.4548, 12.9384, 0.0], [0.0, 0.0, 36.0]], "atoms_A": [["Mo", 3.493, 5.175, 8.707], ["Mo", 2.48, 7.763, 8.707], ["Mo", 1.467, 10.351, 8.707], ["Mo", 0.0, 0.0, 8.707], ["Mo", 7.264, 2.588, 8.707], ["Mo", 6.252, 5.175, 8.707], ["Mo", 5.239, 7.763, 8.707], ["Mo", 4.226, 10.351, 8.707], ["Mo", 2.759, 0.0, 8.707], ["Mo", 1.746, 2.588, 8.707], ["Mo", 0.734, 5.175, 8.707], ["Mo", 7.998, 7.763, 8.707], ["Mo", 6.985, 10.351, 8.707], ["Mo", 5.518, 0.0, 8.707], ["Mo", 4.505, 2.588, 8.707], ["Mo", 4.366, 6.469, 6.5], ["Mo", 3.353, 9.057, 6.5], ["Mo", 2.341, 11.645, 6.5], ["Mo", 0.873, 1.294, 6.5], ["Mo", 8.137, 3.882, 6.5], ["Mo", 7.125, 6.469, 6.5], ["Mo", 6.112, 9.057, 6.5], ["Mo", 5.1, 11.645, 6.5], ["Mo", 3.632, 1.294, 6.5], ["Mo", 2.619, 3.882, 6.5], ["Mo", 1.607, 6.469, 6.5], ["Mo", 0.594, 9.057, 6.5], ["Mo", 7.858, 11.645, 6.5], ["Mo", 6.391, 1.294, 6.5], ["Mo", 5.378, 3.882, 6.5], ["Si", 5.166, 5.238, 23.392], ["Si", 5.052, 2.003, 23.392], ["Si", 5.393, 11.707, 23.392], ["Si", 5.28, 8.472, 23.392], ["Si", 0.438, 5.205, 23.91], ["Si", 0.324, 1.971, 23.91], ["Si", 0.665, 11.674, 23.91], ["Si", 0.552, 8.44, 23.91], ["Ir", 7.026, 6.86, 24.129], ["Ir", 6.913, 3.625, 24.129], ["Ir", 6.799, 0.39, 24.129], ["Ir", 7.14, 10.094, 24.129], ["Ir", 2.845, 5.229, 24.136], ["Ir", 2.731, 1.994, 24.136], ["Ir", 3.072, 11.698, 24.136], ["Ir", 2.959, 8.463, 24.136], ["Ir", 0.981, 6.86, 25.845], ["Ir", 0.867, 3.626, 25.845], ["Ir", 0.754, 0.391, 25.845], ["Ir", 1.095, 10.095, 25.845], ["Ir", 5.077, 5.229, 25.852], ["Ir", 4.963, 1.995, 25.852], ["Ir", 5.304, 11.699, 25.852], ["Ir", 5.19, 8.464, 25.852], ["Si", 3.388, 6.884, 26.07], ["Si", 3.274, 3.649, 26.07], ["Si", 3.161, 0.414, 26.07], ["Si", 3.502, 10.118, 26.07], ["Si", 6.937, 6.851, 26.588], ["Si", 6.823, 3.617, 26.588], ["Si", 6.71, 0.382, 26.588], ["Si", 7.051, 10.086, 26.588], ["Si", 0.515, 5.256, 27.578], ["Si", 0.402, 2.021, 27.578], ["Si", 0.743, 11.725, 27.578], ["Si", 0.629, 8.49, 27.578], ["Si", 4.064, 5.223, 28.097], ["Si", 3.951, 1.989, 28.097], ["Si", 4.292, 11.693, 28.097], ["Si", 4.178, 8.458, 28.097], ["Ir", 2.376, 6.878, 28.315], ["Ir", 2.262, 3.643, 28.315], ["Ir", 2.148, 0.408, 28.315], ["Ir", 2.489, 10.112, 28.315], ["Ir", 6.471, 5.247, 28.322], ["Ir", 6.358, 2.012, 28.322], ["Ir", 6.699, 11.716, 28.322], ["Ir", 6.585, 8.481, 28.322], ["Mo", 0.773, 1.358, 15.379], ["Mo", 8.057, 3.86, 15.445], ["Mo", 7.043, 6.552, 15.388], ["Mo", 6.257, 9.11, 15.497], ["Mo", 5.028, 11.657, 15.237], ["Mo", 2.619, 3.985, 15.189], ["Mo", 1.598, 6.495, 15.178], ["Mo", 0.647, 9.056, 15.399], ["Mo", 7.98, 11.649, 15.297], ["Mo", 6.416, 1.135, 15.249], ["Mo", 5.323, 3.824, 15.239], ["Mo", 4.324, 6.372, 15.262], ["Mo", 3.438, 9.013, 15.293], ["Mo", 2.425, 11.697, 15.269], ["Mo", 1.719, 2.606, 13.167], ["Mo", 0.679, 5.177, 13.117], ["Mo", 7.979, 7.78, 13.143], ["Mo", 7.022, 10.344, 13.173], ["Mo", 5.966, 12.923, 13.124], ["Mo", 4.493, 2.567, 13.09], ["Mo", 3.488, 5.185, 13.052], ["Mo", 2.485, 7.779, 13.09], ["Mo", 1.51, 10.326, 13.143], ["Mo", 0.486, 12.921, 13.111], ["Mo", 7.238, 2.585, 13.151], ["Mo", 6.254, 5.173, 13.145], ["Mo", 5.252, 7.75, 13.163], ["Mo", 4.262, 10.324, 13.147], ["Mo", 2.728, 0.038, 13.142], ["Mo", 2.606, 3.888, 10.908], ["Mo", 1.596, 6.478, 10.897], ["Mo", 0.588, 9.06, 10.922], ["Mo", 7.864, 11.638, 10.941], ["Mo", 6.396, 1.294, 10.908], ["Mo", 5.378, 3.875, 10.908], ["Mo", 4.372, 6.469, 10.918], ["Mo", 3.362, 9.056, 10.926], ["Mo", 2.354, 11.64, 10.917], ["Mo", 0.859, 1.298, 10.917], ["Mo", 8.134, 3.882, 10.923], ["Mo", 7.116, 6.48, 10.93], ["Mo", 6.119, 9.059, 10.915], ["Mo", 5.106, 11.648, 10.921], ["Mo", 3.627, 1.298, 10.933], ["Ir", 0.619, 5.662, 17.381], ["Ir", 1.721, 3.056, 17.382], ["Ir", 1.796, 0.208, 17.504], ["Ir", 2.057, 10.13, 17.451], ["Ir", 6.023, 5.029, 17.547], ["Ir", 5.96, 2.204, 17.507], ["Ir", 6.372, 11.577, 17.442], ["Ir", 5.02, 7.618, 17.381], ["Si", 2.547, 7.428, 17.379], ["Si", 4.051, 3.618, 17.616], ["Si", 4.259, 0.371, 17.724], ["Si", 4.499, 10.012, 17.532], ["Si", 7.266, 7.19, 18.1], ["Si", 7.817, 3.533, 18.406], ["Si", 7.651, 0.278, 17.963], ["Si", 7.99, 9.953, 17.95], ["Si", 1.878, 5.315, 19.307], ["Si", 1.358, 1.798, 19.315], ["Si", 1.714, 11.681, 19.276], ["Si", 1.639, 8.693, 19.328], ["Si", 4.928, 5.236, 19.708], ["Si", 4.977, 1.917, 19.765], ["Si", 5.37, 11.625, 19.689], ["Si", 5.3, 8.507, 19.66], ["Ir", 3.38, 7.128, 19.849], ["Ir", 3.151, 3.402, 19.943], ["Ir", 3.195, 0.288, 19.978], ["Ir", 3.535, 10.134, 19.968], ["Ir", 7.525, 5.402, 19.899], ["Ir", 7.336, 1.724, 19.971], ["Ir", 7.724, 11.621, 19.994], ["Ir", 7.632, 8.634, 19.951], ["Ir", 5.613, 6.845, 21.63], ["Ir", 5.527, 3.677, 21.588], ["Ir", 5.395, 0.34, 21.693], ["Ir", 5.743, 10.045, 21.677], ["Ir", 1.485, 5.294, 21.648], ["Ir", 1.298, 1.898, 21.698], ["Ir", 1.689, 11.663, 21.702], ["Ir", 1.566, 8.476, 21.713], ["Si", 8.03, 6.892, 21.864], ["Si", 7.95, 3.654, 21.781], ["Si", 7.791, 0.334, 21.919], ["Si", 8.153, 10.127, 21.937], ["Si", 3.321, 6.855, 22.388], ["Si", 3.165, 3.591, 22.386], ["Si", 3.104, 0.355, 22.434], ["Si", 3.449, 10.074, 22.432], ["Mo", 3.571, 1.441, 15.501]]}, "run_times": ["r²SCAN relaxation of a bulk crystal, in our DFT code, 2 runs (1 to 8 atoms): 5 to 45 s each on 8 vCPUs (AMD EPYC).", "r²SCAN relaxation of the bulk crystals on their common plane lattice, in our DFT code (8 atoms): 73 s on 16 vCPUs (AMD EPYC).", "search for the stack's forms with the learned potentials PET-MAD-XS and PET-MAD, 4 runs (171 atoms): 713 to 1,093 s each on 16 vCPUs (AMD EPYC).", "r²SCAN relaxation of the stack, in our DFT code, 4 runs (171 to 173 atoms): 51 to 144 s each on one H100.", "r²SCAN relaxation of the stack, in our DFT code, 3 runs (169 to 173 atoms): 605 to 806 s each on 32 vCPUs (AMD EPYC, Intel Xeon).", "r²SCAN single point of a strained bulk crystal, in our DFT code, 2 runs (1 to 8 atoms): 44 to 920 s each on 16 vCPUs (AMD EPYC).", "r²SCAN single point, in our DFT code, 4 runs (75 to 171 atoms): 56 to 376 s each on one H100.", "r²SCAN relaxation of one of the parted halves, in our DFT code, 2 runs (75 to 96 atoms): 136 to 272 s each on 16 vCPUs (AMD EPYC).", "r²SCAN single point, in our DFT code, in which at least one calculation stopped for want of memory, 2 runs: 1,413 to 1,468 s each on 16 vCPUs (AMD EPYC, Intel Xeon).", "PBEsol relaxation of a bulk crystal, in our DFT code (1 atoms): 7 s on 8 vCPUs (AMD EPYC).", "PBEsol relaxation of a bulk crystal, in our DFT code (8 atoms): 86 s on 16 vCPUs (Intel Xeon).", "PBEsol single point, in our DFT code, in which at least one calculation stopped for want of memory: 397 s on 16 vCPUs (Intel Xeon).", "PBEsol single point, in our DFT code, 2 runs (75 to 171 atoms): 29 to 65 s each on one H100.", "RPBE relaxation of a bulk crystal, in our DFT code (1 atoms): 7 s on 8 vCPUs (AMD EPYC).", "RPBE relaxation of a bulk crystal, in our DFT code (8 atoms): 26 s on 16 vCPUs (AMD EPYC).", "RPBE single point, in our DFT code, in which at least one calculation stopped for want of memory: 154 s on 16 vCPUs (AMD EPYC).", "RPBE single point, in our DFT code, 2 runs (75 to 171 atoms): 34 to 102 s each on one H100.", "PBEsol single point, in our DFT code (96 atoms): 2,291 s on 16 vCPUs (AMD EPYC).", "RPBE single point, in our DFT code (96 atoms): 4,592 s on 16 vCPUs (Intel Xeon).", "r²SCAN transmission in our DFT code, 2 runs (326 atoms): 246 to 249 s each on one H100.", "PBEsol transmission in our DFT code (326 atoms): 152 s on one H100.", "LAK transmission in our DFT code (326 atoms): 244 s on one H100.", "PBEsol+SOC transmission in our DFT code (326 atoms): 1,069 s on one H100."]}